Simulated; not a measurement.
{"formula": "Y3RuO7", "space_group": "C222_1", "property": "electric field gradients and quadrupole couplings", "method": {"name": "r²SCAN", "program": "dft", "known_error": "In our tests on 74 crystals, none a known magnet or with a U, 83 quadrupole couplings lay typically 10% from the measured ones, but small ones can be far off, and in four salts with nearly degenerate d orbitals Fe's Mössbauer splittings were mostly 1.6 to 3 times too large."}, "notes": ["The gradients are for atoms at rest. Vzz is the tensor's principal value of largest size. A coupling is the size of eQVzz/h, for the isotope's tabulated quadrupole moment Q (Stone, IAEA, INDC(NDS)-0833, 2021). A site's number counts its element's sites in the structure's order.", "The gradients are those of the magnetic state, whose order, uneven filling of the orbitals or slight distortion can give a site a gradient or an asymmetry that the structure's symmetry forbids. Where it makes a site's atoms differ, the largest is given. An NQR line leaves out the hyperfine field of that order, which would split it.", "The remaining notes are on the crystal's structure and ground state.", "r²SCAN can choose the wrong magnetic order, or give one to a crystal that really has none."], "caution": "Some of these results are doubtful; see the notes after them.", "values": {"sites": {"Y1": {"Vzz_1e21_V_per_m2": 11.9, "asymmetry": 0.88}, "Y2": {"Vzz_1e21_V_per_m2": -8.59, "asymmetry": 0.76}, "Ru": {"Vzz_1e21_V_per_m2": 9.37, "asymmetry": 0.34, "isotope": "101Ru", "quadrupole_coupling_size_MHz": 104, "highest_NQR_line_MHz": 30.6}, "O1": {"Vzz_1e21_V_per_m2": 0.75, "asymmetry": 0.21, "Vzz_axis": "at 78° to its shortest bond (to Y)", "isotope": "17O", "quadrupole_coupling_size_MHz": 0.466, "highest_NQR_line_MHz": 0.138}, "O2": {"Vzz_1e21_V_per_m2": 8.17, "asymmetry": 0.58, "Vzz_axis": "along c", "isotope": "17O", "quadrupole_coupling_size_MHz": 5.06, "highest_NQR_line_MHz": 1.43}, "O3": {"Vzz_1e21_V_per_m2": -2.33, "asymmetry": 0.86, "Vzz_axis": "along a", "isotope": "17O", "quadrupole_coupling_size_MHz": 1.44, "highest_NQR_line_MHz": 0.39}, "O4": {"Vzz_1e21_V_per_m2": 5.64, "asymmetry": 0.24, "Vzz_axis": "towards a neighbouring Ru", "isotope": "17O", "quadrupole_coupling_size_MHz": 3.49, "highest_NQR_line_MHz": 1.04}, "O5": {"Vzz_1e21_V_per_m2": 5.3, "asymmetry": 0.18, "Vzz_axis": "towards a neighbouring Ru", "isotope": "17O", "quadrupole_coupling_size_MHz": 3.28, "highest_NQR_line_MHz": 0.978}}}, "structure": {"cell": {"a": 7.414, "b": 10.412, "c": 7.361}, "sites": [["Y", "4a", 0.0211, 0, 0], ["Y", "8c", 0.2329, 0.2682, 0.7542], ["Ru", "4a", 0.5002, 0, 0], ["O", "4b", 0, 0.1301, 0.25], ["O", "4b", 0, 0.5664, 0.25], ["O", "4b", 0, 0.8622, 0.25], ["O", "8c", 0.187, 0.3752, 0.0341], ["O", "8c", 0.2, 0.3773, 0.4739]], "relaxed_in": "r²SCAN", "starting_structure": "a calculated one from the Alexandria database"}, "ground_state": {"method": "r²SCAN", "program": "dft", "energy_above_hull_meV_per_atom": 0, "magnetic_order": "antiferromagnetic"}, "notes_on_the_results": {"notes": ["By Löwdin's projections, O2's p orbital along the axis of Vzz holds 1.51 electrons, and the two across it 1.71 each on average; O4's p orbital along the axis of Vzz holds 1.55 electrons, and the two across it 1.70 each on average; O5's p orbital along the axis of Vzz holds 1.57 electrons, and the two across it 1.70 each on average. These counts move charge from anions to cations, so they compare only between sites with like neighbours, and to about 0.03 electron. So small an imbalance says little about the gradient.", "Where the asymmetry is near 1, Vzz's sign and axis say little.", "The remaining notes are on the crystal's structure and ground state.", "Without a U, the gap in r²SCAN of a compound with moments on an open d shell can be several times too narrow.", "The ground state leaves out spin–orbit coupling, which is strong on Ru, and can change or remove the moments, and with them the order and any gap."]}, "run_times": {"this_property": ["r²SCAN single point with electric field gradients (22 atoms, 128 k-points, spin-polarised): 67 s on 16 vCPUs (AMD EPYC).", "r²SCAN single point (22 atoms, 128 k-points, spin-polarised): 35 s on 16 vCPUs (AMD EPYC).", "Together these used 27 vCPU-minutes."]}}